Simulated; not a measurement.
{"material": "amorphous SiO₂/largely crystalline HfO₂ with an oxide layer of 75% Ra and 25% Y", "family": "dipole layers between amorphous silica and largely crystalline hafnia", "design": {"dopant": "Ra", "codopant": "Y", "share": 25}, "added_cations_1e14_per_cm2": {"Ra": 5.44, "Y": 1.81}, "method": "Learned potentials made this structure. NEP89 quenched the two films, and PET-MAD relaxed them, and then, with every mass set to 25 u, melted the middle of the stack at 5000 K, held it at 3200 K for 4.5 ps, cooled it to 1400 K in 9 ps and then to 100 K, and relaxed it. r²SCAN at 500 eV (PAW, Γ point, dipole correction) then relaxed it for up to 12 steps, towards 0.12 eV/Å. Atoms tagged 0 stayed where the potentials put them, and those tagged 2 moved as one body. The undoped stacks' and crystalline oxides' values were calculated beforehand in the DFT code, with the same PAW files. A threshold shift is the vacuum step of a blank, which is the same stack with a layer of HfO₂, less this stack's.", "check_against_measurements": "This method missed its check: for six elements, differences between mean shifts were 0.32 V off, where 0.25 was allowed and predicting no change gives 0.44. That supports a large change's direction, and not its size. The other quantities are unchecked. No measured shift was compared for Ra. Measured with Y alone, in other stacks: −0.14 V for 0.1 nm of its oxide, and −0.22 V for 0.7 nm (Zheng et al., IEEE Transactions on Electron Devices, 2022).", "limits": "There is no silicon channel, gate metal or fixed charge, and the layer was put at the interface by hand. The potentials have no explicit long-range electrostatics. PET-MAD's energies favour large dipoles more than r²SCAN's do, so it probably exaggerates differences between layers. The slab's free faces can set its gap. The melt's height is fixed by an assumed volume for each oxide, which the added thickness mostly repeats.", "note": "This is one small glass. Its step scatters from glass to glass by 0.6 to 1.2 V, depending on the layer, so only the mean of many is a prediction. A state's shares are as the DFT code divides it among the atoms, and another division would give other shares.", "zero_of_the_shifts": "The blank only adds HfO₂ to HfO₂, which should shift nothing, yet its vacuum step lies 0.26 ± 0.05 V from that of the stack with no layer, for an unknown cause. So the zero of these shifts is unsure by about that much, and those from the blank were mostly more negative than the measured ones.", "threshold_shift_of_all_cells_V": {"mean": -0.952, "standard_error": 0.089, "cells": 128, "mean_from_the_stack_with_no_layer": -0.687}, "r2SCAN": {"vacuum_step_hafnia_less_silica_eV": -0.678, "slab_gap_eV": 4.037, "highest_filled_state_shares": {"Si": 0.02, "O": 0.95, "Hf": 0.01, "Ra": 0.01, "Y": 0.0}, "lowest_empty_state_shares": {"Si": 0.03, "O": 0.57, "Hf": 0.1, "Ra": 0.29, "Y": 0.02}, "threshold_shift_V": -0.563, "largest_force_left_eV_per_angstrom": 0.081, "dopants": {"Ra": {"effective_coordination_number": 5.04, "oxygen_bond_angstrom": 2.762, "share_of_its_oxygens_on_Si": 0.75, "share_of_its_oxygens_on_Hf": 0.38}, "Y": {"effective_coordination_number": 6.75, "oxygen_bond_angstrom": 2.294, "share_of_its_oxygens_on_Si": 0.43, "share_of_its_oxygens_on_Hf": 0.86}}, "Si_O_Si_bridges": 40, "oxygens_on_one_Si": 16, "O_O_bonds": 0}, "structure_from_the_learned_potentials": {"cell_angstrom": [10.5, 10.5, 30.0], "elements": "Si Si O O O O Si Si O Si Si Si O O Si O O O O O Si Si Si O Si Si O O Si Si O Si O O O O O Si Si O O O O O O O O O O O Si O Si O O O Si O O O Si O O O O O O O O Si Si O O O O O Hf Hf Hf O O O Hf O O O O O Hf O Hf O Hf O O O O Hf O O Hf O Hf Hf Hf O O Hf Hf O Hf O O O O O Hf O O O O O Hf Hf Hf O Hf O Hf O O O O O O Hf O O O O O Hf O Hf O Ra O O Ra Ra Ra O Ra Ra O Y O O Y O O", "tags": "11101110100010000010101010011111000100001110011001001010010111100110010111211111121212222121212112221222111211222212111221212112221111222222112111111111111111111", "positions_angstrom": [[4.106, 8.215, 17.406], [8.182, 0.984, 9.23], [4.421, 4.964, 10.367], [2.651, 1.291, 7.262], [6.58, 9.006, 12.623], [5.708, 6.733, 11.741], [5.449, 5.152, 11.56], [8.625, 1.405, 6.153], [8.233, 6.842, 12.397], [2.862, 2.906, 7.193], [1.826, 6.92, 8.546], [10.411, 3.842, 6.103], [2.153, 6.005, 12.784], [6.499, 3.457, 7.426], [7.624, 4.631, 7.47], [4.256, 3.054, 6.272], [7.015, 5.874, 6.647], [8.949, 10.359, 5.73], [6.821, 4.36, 11.346], [7.37, 8.236, 5.605], [0.207, 0.343, 11.09], [3.783, 0.12, 7.3], [2.94, 4.474, 9.968], [3.461, 9.398, 6.269], [7.051, 7.745, 11.782], [7.291, 8.768, 8.811], [8.755, 1.414, 7.796], [9.342, 3.914, 11.052], [9.836, 3.024, 12.369], [7.913, 3.872, 10.267], [5.113, 8.208, 16.07], [4.226, 4.26, 14.42], [2.096, 7.242, 5.4], [6.136, 8.044, 7.921], [7.091, 1.838, 5.667], [0.385, 4.072, 13.125], [9.135, 4.276, 7.016], [0.604, 6.722, 5.887], [6.324, 7.329, 6.457], [3.176, 3.6, 8.651], [2.781, 3.608, 13.933], [2.982, 9.384, 17.238], [7.578, 2.334, 9.905], [7.843, 4.937, 9.034], [9.776, 2.42, 5.521], [7.518, 8.024, 10.218], [1.569, 8.344, 9.266], [1.421, 3.504, 6.686], [3.222, 7.095, 7.723], [0.233, 1.775, 11.879], [3.409, 7.758, 6.244], [8.639, 8.682, 7.852], [9.295, 0.203, 17.32], [4.869, 7.239, 5.736], [3.207, 8.923, 11.231], [10.0, 7.893, 5.622], [8.78, 8.806, 6.203], [1.544, 0.236, 10.169], [7.026, 10.352, 9.059], [8.752, 0.939, 18.768], [1.949, 4.434, 12.756], [4.026, 5.637, 15.194], [2.285, 3.784, 11.281], [5.224, 0.85, 7.076], [3.758, 9.966, 8.761], [1.961, 5.742, 9.643], [8.7, 2.697, 13.416], [0.204, 5.249, 5.266], [0.657, 6.54, 7.504], [2.631, 9.524, 9.901], [5.748, 2.313, 6.554], [9.366, 0.389, 10.147], [9.552, 1.291, 16.183], [6.266, 2.554, 21.085], [7.933, 2.534, 24.728], [10.489, 9.684, 17.637], [7.382, 5.78, 19.148], [4.859, 4.45, 20.577], [4.868, 7.65, 20.536], [0.759, 7.646, 19.056], [3.293, 0.53, 19.47], [2.683, 6.039, 24.722], [10.044, 7.785, 20.63], [10.374, 2.537, 24.671], [8.949, 2.511, 20.854], [7.935, 6.033, 24.723], [2.676, 9.538, 24.726], [10.328, 7.79, 22.714], [9.079, 7.786, 24.301], [8.938, 9.52, 20.647], [6.492, 9.534, 23.201], [0.974, 2.584, 21.068], [9.08, 0.783, 24.303], [8.961, 6.071, 20.516], [7.605, 4.281, 22.911], [3.09, 8.188, 19.84], [6.079, 1.045, 19.011], [3.826, 0.786, 24.301], [5.078, 0.784, 22.716], [7.608, 0.782, 22.915], [2.292, 2.593, 19.382], [5.079, 7.784, 22.714], [3.826, 7.787, 24.298], [3.829, 4.286, 24.303], [10.125, 0.81, 20.623], [5.864, 9.526, 20.99], [0.934, 6.023, 21.074], [1.243, 6.039, 23.195], [7.085, 7.844, 16.658], [6.389, 5.946, 21.095], [6.493, 6.033, 23.2], [7.606, 7.786, 22.913], [5.078, 4.285, 22.718], [10.33, 0.786, 22.715], [0.875, 1.062, 19.062], [10.375, 6.038, 24.668], [2.27, 6.219, 19.495], [6.871, 5.833, 16.963], [5.295, 8.695, 18.477], [2.356, 7.79, 22.907], [2.358, 0.789, 22.909], [0.958, 9.61, 20.935], [6.492, 2.532, 23.201], [7.493, 2.535, 19.455], [1.24, 9.539, 23.196], [0.931, 4.304, 19.027], [4.839, 0.944, 20.645], [10.37, 9.539, 24.67], [1.243, 2.538, 23.198], [2.681, 2.538, 24.727], [5.337, 6.268, 19.07], [2.677, 2.497, 17.37], [7.94, 7.637, 18.588], [3.407, 4.469, 19.036], [5.117, 9.534, 24.668], [9.08, 4.283, 24.298], [5.123, 2.534, 24.675], [5.125, 6.038, 24.674], [7.928, 9.535, 24.734], [2.357, 4.288, 22.911], [3.766, 2.683, 20.789], [10.098, 4.293, 20.553], [10.329, 4.284, 22.713], [1.704, 9.607, 18.891], [6.09, 3.918, 18.88], [0.066, 7.155, 11.426], [3.638, 6.034, 21.039], [8.13, 7.664, 15.113], [7.718, 5.115, 14.326], [3.911, 8.034, 13.467], [4.61, 1.025, 16.7], [5.098, 3.338, 15.41], [0.608, 3.344, 16.311], [8.571, 10.173, 13.979], [7.865, 9.856, 16.974], [4.716, 5.05, 17.263], [10.498, 9.662, 12.158], [8.659, 4.137, 18.893], [7.28, 9.646, 19.256], [4.998, 4.567, 12.998], [3.277, 6.806, 17.579]]}, "structure_after_r2SCAN": {"cell_angstrom": [10.5, 10.5, 30.0], "elements": "Si Si O O O O Si Si O Si Si Si O O Si O O O O O Si Si Si O Si Si O O Si Si O Si O O O O O Si Si O O O O O O O O O O O Si O Si O O O Si O O O Si O O O O O O O O Si Si O O O O O Hf Hf Hf O O O Hf O O O O O Hf O Hf O Hf O O O O Hf O O Hf O Hf Hf Hf O O Hf Hf O Hf O O O O O Hf O O O O O Hf Hf Hf O Hf O Hf O O O O O O Hf O O O O O Hf O Hf O Ra O O Ra Ra Ra O Ra Ra O Y O O Y O O", "tags": "11101110100010000010101010011111000100001110011001001010010111100110010111211111121212222121212112221222111211222212111221212112221111222222112111111111111111111", "positions_angstrom": [[4.19, 8.571, 17.414], [8.177, 0.997, 9.241], [4.459, 5.008, 10.353], [2.651, 1.291, 7.262], [6.635, 9.085, 12.584], [5.74, 6.804, 11.718], [5.482, 5.224, 11.562], [8.625, 1.405, 6.153], [8.255, 6.886, 12.419], [2.862, 2.906, 7.193], [1.826, 6.92, 8.546], [10.411, 3.842, 6.103], [2.236, 6.068, 12.73], [6.499, 3.457, 7.426], [7.624, 4.631, 7.47], [4.256, 3.054, 6.272], [7.015, 5.874, 6.647], [8.949, 10.359, 5.73], [6.838, 4.391, 11.356], [7.37, 8.236, 5.605], [0.227, 0.402, 11.076], [3.783, 0.12, 7.3], [2.98, 4.493, 9.978], [3.461, 9.398, 6.269], [7.097, 7.792, 11.788], [7.291, 8.768, 8.811], [8.755, 1.414, 7.796], [9.388, 3.955, 10.984], [9.881, 3.122, 12.335], [7.924, 3.89, 10.281], [5.193, 8.556, 16.085], [4.263, 4.481, 14.455], [2.096, 7.242, 5.4], [6.136, 8.044, 7.921], [7.091, 1.838, 5.667], [0.44, 4.161, 13.083], [9.135, 4.276, 7.016], [0.604, 6.722, 5.887], [6.324, 7.329, 6.457], [3.176, 3.6, 8.651], [2.828, 3.775, 14.008], [3.032, 9.71, 17.247], [7.569, 2.35, 9.909], [7.843, 4.937, 9.034], [9.776, 2.42, 5.521], [7.556, 8.039, 10.21], [1.547, 8.354, 9.233], [1.421, 3.504, 6.686], [3.222, 7.095, 7.723], [0.243, 1.836, 11.867], [3.409, 7.758, 6.244], [8.639, 8.682, 7.852], [9.333, 0.535, 17.307], [4.869, 7.239, 5.736], [3.161, 8.953, 11.211], [10.0, 7.893, 5.622], [8.78, 8.806, 6.203], [1.54, 0.284, 10.119], [7.026, 10.352, 9.059], [8.803, 1.3, 18.751], [2.018, 4.505, 12.753], [4.072, 5.894, 15.174], [2.374, 3.79, 11.306], [5.224, 0.85, 7.076], [3.758, 9.966, 8.761], [1.964, 5.736, 9.635], [8.715, 2.825, 13.354], [0.204, 5.249, 5.266], [0.657, 6.54, 7.504], [2.598, 9.542, 9.88], [5.748, 2.313, 6.554], [9.375, 0.433, 10.142], [9.614, 1.579, 16.145], [6.343, 2.918, 21.103], [7.983, 2.914, 24.732], [10.518, 10.033, 17.707], [7.461, 6.143, 19.152], [4.933, 4.824, 20.575], [4.923, 8.03, 20.523], [0.831, 7.995, 19.049], [3.355, 0.887, 19.484], [2.733, 6.418, 24.725], [10.112, 8.153, 20.616], [10.425, 2.916, 24.674], [9.02, 2.866, 20.867], [7.985, 6.412, 24.726], [2.726, 9.917, 24.729], [10.379, 8.169, 22.718], [9.13, 8.165, 24.304], [9.001, 9.889, 20.65], [6.543, 9.913, 23.204], [1.041, 2.963, 21.077], [9.13, 1.162, 24.306], [9.04, 6.442, 20.53], [7.656, 4.66, 22.915], [3.14, 8.554, 19.863], [6.147, 1.419, 19.023], [3.877, 1.165, 24.304], [5.129, 1.164, 22.72], [7.658, 1.161, 22.918], [2.368, 2.965, 19.348], [5.13, 8.163, 22.717], [3.877, 8.166, 24.301], [3.879, 4.666, 24.306], [10.194, 1.172, 20.61], [5.939, 9.901, 21.006], [1.004, 6.401, 21.086], [1.293, 6.418, 23.198], [7.185, 8.16, 16.645], [6.459, 6.312, 21.108], [6.543, 6.412, 23.203], [7.657, 8.165, 22.916], [5.129, 4.664, 22.721], [10.38, 1.165, 22.718], [0.938, 1.438, 19.068], [10.426, 6.417, 24.671], [2.34, 6.569, 19.496], [6.946, 6.155, 16.996], [5.335, 9.08, 18.515], [2.407, 8.169, 22.91], [2.408, 1.168, 22.913], [1.017, 9.973, 20.942], [6.542, 2.911, 23.204], [7.568, 2.897, 19.474], [1.29, 9.918, 23.199], [1.019, 4.696, 19.038], [4.903, 1.312, 20.634], [10.421, 9.918, 24.674], [1.294, 2.917, 23.201], [2.732, 2.917, 24.73], [5.426, 6.647, 19.082], [2.77, 2.863, 17.389], [8.023, 7.995, 18.602], [3.502, 4.849, 19.04], [5.168, 9.913, 24.672], [9.13, 4.662, 24.302], [5.174, 2.913, 24.678], [5.176, 6.417, 24.677], [7.978, 9.914, 24.737], [2.408, 4.667, 22.915], [3.85, 3.053, 20.761], [10.179, 4.661, 20.545], [10.38, 4.663, 22.716], [1.773, 9.97, 18.882], [6.183, 4.296, 18.915], [0.131, 7.204, 11.486], [3.712, 6.407, 21.038], [8.216, 7.909, 15.132], [7.688, 5.217, 14.358], [3.993, 8.148, 13.447], [4.705, 1.304, 16.734], [5.182, 3.638, 15.474], [0.658, 3.634, 16.249], [8.593, 10.43, 13.867], [7.909, 10.187, 16.968], [4.8, 5.377, 17.261], [10.543, 9.732, 12.144], [8.746, 4.497, 18.921], [7.344, 10.0, 19.244], [5.028, 4.68, 13.016], [3.388, 7.154, 17.602]]}, "run_times": ["melt and quench of 2 cells with the learned potential PET-MAD, 64 runs (161 atoms): 4,298 to 8,013 s each on 4 vCPUs (AMD EPYC).", "r²SCAN relaxation, 128 runs (161 atoms): 317 to 2,439 s each on 16 vCPUs (AMD EPYC, Intel Xeon).", "HSE06 single point, 4 runs (161 atoms): 705 to 939 s each on 16 vCPUs (AMD EPYC, Intel Xeon)."]}